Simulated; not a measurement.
{"formula": "CuSCN", "space_group": "R3m", "property": "point defect", "of": {"defect": "N on S's site"}, "method": {"name": "HSE06 supercell at one k-point, with the atoms held where r²SCAN left them after a search in PBEsol, and corrected for its size", "program": "VASP 6.6.1, with our DFT code for the band gap and the permittivities, and pydefect 0.10.1 for the correction", "known_error": "This sort of defect wasn't checked systematically, but donors' levels deeper than 0.1 eV were 0.3 eV from measured ones on average, and anion vacancies' 0.5 eV."}, "notes": ["Charges from +1 to −1 were calculated, in a supercell of 48 atoms whose images lie 9.6 Å apart. There, at one mean-value k-point, away from Γ, VASP relaxed ten defect structures with PBEsol, and then, with r²SCAN, the best at each charge that the defect held. A relaxation stops, often at its first step in the second functional, once it is predicted to gain under 4 meV more in the first or 8 meV in the second, and that gain is counted. One that runs out of steps may have up to 50 meV left. The size correction (after Kumagai and Oba) uses a static permittivity of 4.8 to 6.4 by axis.", "Only the nearest neighbours are listed, so longer bonds may be left out.", "The remaining notes are on the crystal's structure and ground state.", "r²SCAN puts Cu's and Ag's filled d levels too high, so such a compound's gap is typically 0.6 to 1.1 eV too narrow, and can close."], "caution": "Some of these results are doubtful; see the notes after them.", "values": {"host_band_gap_eV": 3.42, "stable_charges": [0, -1], "transition_levels": [{"charges": "0/-1", "above_valence_band_eV": 0.7, "below_conduction_band_eV": 2.72}]}, "structure": {"cell": {"a": 3.788, "c": 16.377}, "sites": [["Cu", "3a", 0, 0, 0], ["C", "3a", 0, 0, 0.1862], ["N", "3a", 0, 0, 0.115], ["S", "3a", 0, 0, 0.2876]], "relaxed_in": "r²SCAN", "starting_structure": "a calculated one from the Materials Project"}, "ground_state": {"method": "r²SCAN", "program": "our DFT code", "energy_above_hull_meV_per_atom": 286, "magnetic_order": "none"}, "notes_on_the_results": {"notes": ["VASP then ran HSE06 on three of the defect's structures and on the perfect cell, with the atoms held. Those are the states that were stable in r²SCAN or might become so, and the hybrid hasn't tested any other charge. The valence-band top is the perfect cell's highest level, moved by r²SCAN's step from its k-point to the true top, and the gap of 3.4 eV is HSE06's by our DFT code.", "As the Fermi level rises through the gap, the defect's charge goes from 0 to −1. (0/−1) lies 0.70 eV above the valence-band top and 2.72 eV below the conduction-band bottom. No positive state was found to be stable in the gap.", "Counting from the valence-band top, the study from r²SCAN's energies, in the same gap, has (0/−1) at 0.90 eV.", "At a charge of −1, it has 1 C at 1.28 Å and 3 Cu at 1.95 Å, where S had 1 C at 1.66 Å and 3 Cu at 2.31 Å, and lies 0.3 Å off the site. At a charge of 0, with one unpaired electron and 58% of the atoms' spin on two Cu and one N, it has 1 C at 1.29 Å and 3 Cu at 1.90 to 2.04 Å, where S had 1 C at 1.66 Å and 3 Cu at 2.31 Å, and lies 0.3 Å off the site, and 2 Cu atoms have moved 0.7 Å towards the defect's site.", "HSE06 often makes so wide a gap too narrow, by a few tenths of an eV or, in the widest, by over 2 eV, so levels may lie further from one edge or both than is given, and one just inside the true gap may be missed."]}, "run_times": {"this_property": ["Our DFT code, r²SCAN single point (4 atoms, 196 k-points): 5 s on 4 vCPUs (Intel Xeon Platinum 8259CL).", "Our DFT code, HSE06 single point with band energies (4 atoms, 196 k-points, bands at 1 k-point): 9 s on 16 vCPUs (AMD EPYC).", "Our DFT code, r²SCAN single point with band energies (4 atoms, 320 k-points, bands at 4 k-points): 3 s on 4 vCPUs (Intel Xeon 6975P-C).", "Our DFT code, r²SCAN DFPT Γ-point phonons, permittivity and Born charges with their ground state (4 atoms, 196 k-points, further k-points of its own for the field's response): 38 s on 4 vCPUs (Intel Xeon Platinum 8259CL).", "pydefect, finite-size charge corrections, 16 runs: 2 to 5 s each on 4 vCPUs, summing to 42 s.", "Its runs, timed or not, include those on the perfect crystal, and the semilocal search for the defect's structures."]}}